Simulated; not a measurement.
{"formula": "Y6Mn2In", "space_group": "Immm", "property": "magnetic ground state among collinear orders", "method": {"name": "r²SCAN", "program": "dft", "known_error": "On metals of V to Ni other than oxides and halides in our tests, it told rightly whether a magnet has a net moment or is an antiferromagnet in 82 of 96, made strong magnets' net moments 14% too large on average, and gave moments to 13 of 22 that have no magnetic order. Its competing phases and elements may have used any of our builds. Put on one zero, their energies agreed within 0.13 meV per atom in nine of ten, but about one magnetic run in fifty ended in another state."}, "notes": ["The moments are spins alone, and a site's is that within a sphere whose radius is about 0.4 of its atom's shortest bond.", "A label such as Y1 counts that element's sites, in the structure's order.", "Plain r²SCAN's moments in the antiferromagnetic metals that we tested were about right where the measured ones are large, but 1 to 2 μB too high where those are about 2 μB or less. Plain r²SCAN also gives moments, small or large, to many metals that have no magnetic order."], "caution": "Some of these results are doubtful; see the notes after them.", "structure": {"cell": {"a": 9.978, "b": 9.738, "c": 10.24}, "sites": [["Y", "8l", 0, 0.2898, 0.2391], ["Y", "8m", 0.2155, 0, 0.1832], ["Y", "8n", 0.2781, 0.3134, 0], ["Mn", "4g", 0, 0.1291, 0], ["Mn", "4i", 0, 0, 0.3748], ["In", "2b", 0, 0.5, 0.5], ["In", "2d", 0.5, 0, 0.5]], "relaxed_in": "r²SCAN", "starting_structure": "a calculated one from the Alexandria database"}, "values": {"magnetic_order": "antiferromagnetic", "kind_of_order_is_decided_in_this_method": true, "net_moment_μB_per_formula_unit": 0.0, "site_moments_μB": {"Y1": [0.14, -0.14, 0.0], "Y2": [0.1, -0.1], "Y3": [0.33, -0.33], "Mn1": [3.64, -3.64], "Mn2": [3.56, -3.56]}, "list_of_orders": [{"order": "parallel spins", "energy_meV_per_magnetic_atom": 0}, {"order": "the ground state's order (spins opposed in none of the Mn2–Mn2 pairs at 2.55 Å, all of the Mn1–Mn1 pairs at 2.63 Å, none of the Mn1–Mn2 pairs at 6.27 Å and none of the Mn1–Mn1 pairs at 7.12 Å)", "energy_meV_per_magnetic_atom": 0.2}, {"order": "spins opposed in none of the Mn2–Mn2 pairs at 2.55 Å, all of the Mn1–Mn1 pairs at 2.63 Å, half of the Mn1–Mn2 pairs at 6.27 Å and all of the Mn1–Mn1 pairs at 7.12 Å", "energy_meV_per_magnetic_atom": 8.4}, {"order": "spins opposed in all of the Mn2–Mn2 pairs at 2.55 Å, none of the Mn1–Mn1 pairs at 2.63 Å, half of the Mn1–Mn2 pairs at 6.27 Å and none of the Mn1–Mn1 pairs at 7.12 Å", "energy_meV_per_magnetic_atom": 34}]}, "ground_state": {"method": "r²SCAN", "program": "dft", "energy_above_hull_meV_per_atom": 42}, "notes_on_the_results": {"notes": ["By their coarse meshes of k-points, the list's energies can be several meV off.", "Spins are opposed in all of the Mn1–Mn1 pairs at 2.51 Å and in none of the Mn2–Mn2 pairs at 2.56 Å.", "This is the lowest state found from 20 collinear starts. The list's distances and energies, per Mn, are from rougher runs with fewer k-points, on the structure relaxed from parallel spins. With the two compared states relaxed and with the full k-points, this state lies 11.3 meV per Mn below parallel spins. The list leaves out further states, from +10.7 up.", "By our own fit to the orders' energies, the couplings compete. So a non-collinear order, which this search leaves out, is likely to be lower.", "In its magnetic order, a distortion shifts atoms by up to 0.03 Å, which is averaged out in the structure that is given."]}}